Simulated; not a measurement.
{"formula": "CaAl2O4", "space_group": "P2_1/c", "property": "point defect", "of": {"defect": "N on O's site", "site": ["O", "4e", 0.2147, 0.0654, 0.0393]}, "method": {"name": "HSE06 supercell at one k-point, with the atoms held where r²SCAN left them after a search in PBEsol, and corrected for its size", "program": "VASP 6.6.1, with our DFT code for the band gap and the permittivities, and pydefect 0.10.1 for the correction", "known_error": "Only two deep acceptors' levels were checked, which were 0.06 and 0.13 eV deeper than measured."}, "notes": ["Only the nearest neighbours are listed, so longer bonds may be left out.", "The remaining notes are on the crystal's structure and ground state.", "The measured crystal that matches it was made under high pressure, and may be only metastable at normal pressure.", "A real form can lie above another if it is made at high pressure or temperature. DFT can also misrank two forms, as r²SCAN puts rutile above anatase, and hcp Co above bcc.", "The gap in r²SCAN is typically 20 to 30% too narrow, by our tests."], "caution": "Some of these results are doubtful; see the notes after them.", "values": {"host_band_gap_eV": 6.26, "stable_charges": null, "transition_levels": [{"charges": "+3/+2", "above_valence_band_eV": 0.97, "below_conduction_band_eV": 5.29}, {"charges": "+2/0", "above_valence_band_eV": null, "below_conduction_band_eV": null}, {"charges": "0/-1", "above_valence_band_eV": 3.02, "below_conduction_band_eV": 3.24}]}, "structure": {"cell": {"a": 7.937, "b": 8.604, "c": 10.274, "beta": 94.99}, "sites": [["Ca", "4e", 0.0008, 0.2141, 0.128], ["Ca", "4e", 0.4653, 0.2413, 0.1461], ["Al", "4e", 0.1787, 0.5559, 0.1388], ["Al", "4e", 0.2255, 0.0591, 0.3682], ["Al", "4e", 0.2934, 0.6081, 0.6162], ["Al", "4e", 0.304, 0.0976, 0.8901], ["O", "4e", 0.0212, 0.5156, 0.8301], ["O", "4e", 0.151, 0.7424, 0.0726], ["O", "4e", 0.2147, 0.0654, 0.0393], ["O", "4e", 0.23, 0.2442, 0.2921], ["O", "4e", 0.2712, 0.0777, 0.5376], ["O", "4e", 0.2844, 0.5752, 0.2974], ["O", "4e", 0.3495, 0.5665, 0.7824], ["O", "4e", 0.4886, 0.6578, 0.5612]], "relaxed_in": "r²SCAN", "starting_structure": "a measured one from the Crystallography Open Database"}, "ground_state": {"method": "r²SCAN", "program": "our DFT code", "energy_above_hull_meV_per_atom": 10, "magnetic_order": "none"}, "notes_on_the_results": {"notes": ["Charges from +3 to −1 were calculated, in a supercell of 112 atoms whose images lie 11.7 Å apart. There, at one mean-value k-point, away from Γ, VASP relaxed 16 defect structures with PBEsol, and then, with r²SCAN, the best at each charge that the defect held. A relaxation stops, often at its first step in the second functional, once it is predicted to gain under 4 meV more in the first or 8 meV in the second, and that gain is counted. One that runs out of steps may have up to 50 meV left. The size correction (after Kumagai and Oba) uses a static permittivity of 7.9 to 11.0 by axis. Of three sites it is on the one that is lowest at a charge of −1, by 0.17 and 0.25 eV in PBEsol. Its other charges were started only there, and on another site its levels may differ. Of the eight sites that O has, only three were calculated.", "VASP then ran HSE06 on five of the defect's structures and on the perfect cell, with the atoms held. Those are the states that were stable in r²SCAN or might become so, and the hybrid hasn't tested any other charge. The valence-band top is the perfect cell's highest level, moved by r²SCAN's step from its k-point to the true top, and the gap of 6.3 eV is HSE06's by our DFT code.", "The study in r²SCAN has these doubts. The closed shell at a charge of +1 came out unstable beside a stable open one, from whose structure it wasn't started. So a lower form or spin of it may have been missed, and its energy and levels aren't settled. The hybrid ran only on its structures, so a level beside a charge of +1 isn't settled here either.", "As the Fermi level rises through the gap, the defect's charge seems to go from +3 to +2, then 0, then −1. (+3/+2) lies 0.97 eV above the valence-band top and 5.29 eV below the conduction-band bottom. (+2/0) isn't settled, and came out 1.17 eV above the valence-band top and 5.09 eV below the conduction-band bottom. It takes more than one electron at once (negative U), and there the charge +1 lies 0.58 eV higher. (0/−1) lies 3.02 eV above the valence-band top and 3.24 eV below the conduction-band bottom.", "Counting from the valence-band top, the study from r²SCAN's energies, in the same gap, has (+3/+2) at 0.90 eV; (+2/0) at 1.10 eV; (0/−1) at 3.05 eV. Not all of that study's levels are settled.", "At a charge of −1, it has 2 Al at 1.78 Å and 2 Ca at 2.27 to 2.57 Å, where O had 2 Al at 1.77 Å and 2 Ca at 2.37 to 2.66 Å. At a charge of 0, with one unpaired electron and 84% of the atoms' spin on one N, it has 2 Al at 1.85 Å and 1 Ca at 2.40 Å, where O had 2 Al at 1.77 Å and 1 Ca at 2.37 Å. At a charge of +2, with one unpaired electron and 68% of the atoms' spin on one N, it has 1 O at 1.42 Å and 2 Al at 1.92 Å, where O had 2 Al at 1.77 Å and 1 Ca at 2.37 Å (of which 1 Ca is now 3.80 Å away), and lies 0.9 Å off the site, and 2 Al atoms have moved 0.9 to 1.0 Å away from the defect's site. At a charge of +3, it has 2 O at 1.38 to 1.67 Å and 2 Al at 1.90 to 1.93 Å, where O had 2 Al at 1.77 Å and 1 Ca at 2.37 Å (of which 1 Ca is now 4.46 Å away), and lies 1.5 Å off the site, and 2 Al atoms have moved 1.0 to 1.2 Å away from the defect's site.", "In the study in r²SCAN, the last hole at a charge of +3 is bound hardly more deeply, if at all, than one that traps itself in the perfect crystal, which gains 1.37 eV with its self-interaction avoided. So it may belong or pass to the host, and that charge may not be stable. HSE06 often makes so wide a gap too narrow, by a few tenths of an eV or, in the widest, by over 2 eV, so levels may lie further from one edge or both than is given, and one just inside the true gap may be missed.", "The remaining notes are on the crystal's structure and ground state.", "The crystal lies 10 meV per atom above another structure of this formula, one from the Materials Project in space group P2_1/m."]}, "run_times": {"this_property": ["Our DFT code, r²SCAN single point (56 atoms, 18 k-points): 10 s on 16 vCPUs (AMD EPYC).", "Our DFT code, HSE06 single point with band energies (56 atoms, 8 k-points, bands at 2 k-points): 3.9 min on 16 vCPUs (AMD EPYC).", "Our DFT code, r²SCAN single point with band energies (56 atoms, 36 k-points, bands at 4 k-points): 15 s on 16 vCPUs (AMD EPYC).", "Our DFT code, r²SCAN DFPT Γ-point phonons, permittivity and Born charges with their ground state (56 atoms, 18 k-points, further k-points of its own for the field's response): 2.3 min on 16 vCPUs (AMD EPYC).", "pydefect, finite-size charge corrections, 21 runs: 2 to 4 s each on 4 vCPUs, summing to 50 s.", "Its runs, timed or not, include those on the perfect crystal, and the semilocal search for the defect's structures."]}}